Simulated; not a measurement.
{"title": "A matched pair for the selective deposition of Ru: RuO₄, with BuNH₂ as the inhibitor, on TiN(100) and on SiO₂", "precursor": "RuO₄ [ruthenium tetroxide]", "inhibitor": "BuNH₂ [butylamine]", "co-reactant": "H₂ [hydrogen]", "series": ["Selective deposition: each precursor, after BuNH₂ [butylamine], on two surfaces. The first is bare TiN(100), and the second is amorphous SiO₂ with 4.1 OH per nm²", "Selective deposition: RuO₄ [ruthenium tetroxide], after each inhibitor, on two surfaces. The first is bare TiN(100), and the second is amorphous SiO₂ with 4.1 OH per nm²"], "method": "Plane-wave PAW DFT, on periodic slabs. Learned potentials quenched any glass and proposed the poses and paths, and r²SCAN+rVV10 refined the lowest, so it gives the structures, bond lengths and charges. The other functionals' energies are single points on those structures, with hybrids only where the slab has a gap. A lower pose or path may exist, and only a few sorts of first reaction were searched. On a layer those were up to three sorts at what is left of the surface, and one attack on the inhibitor.", "known_errors": "Such calculations failed our test of whether they predict a measured selectivity. A kinetic rule, which we fixed beforehand, turned their energies into a call of growth on one surface, on the other, or with no selectivity. It was right for 22 of 50 published cases (44%), where always saying “no selectivity” is right for 25. Of the 25 selective cases it got 6 and had 3 backwards, and it called 9 of the other 25 selective. Where all the functionals agreed it was right for 19 of 38. On 24 further cases it got 11, as does that same guess. This tests the slabs, the energies and that rule together, and says nothing of any one energy's accuracy. The simpler comparisons of rates that are given here weren't tested themselves, and neither they nor the methods' agreement should be read as a forecast of whether or where a film grows. Each surface is one small, ideal patch, which is taken to stay as it is. A rate is that of the most reactive site that was found, however scarce, so a face with few such sites can seem as reactive as one with many. Steps, grain boundaries, dirt, later reactions, the precursor's decomposition in the gas and the growth of nuclei are left out, so a ratio of first steps' rates isn't a film's selectivity. This method's transition states missed our check against measurements: r²SCAN+rVV10 put 18 of 19, mostly of small molecules on silicon and metals, lower against the gas than experiments do, and was off by 0.38 eV on average (76% of their mean size, or 3.7 decades in a rate at 250 °C), and rev-vdW-DF2 by 0.30 eV (59%). A second check judged r²SCAN+rVV10's mean errors by pass marks that we fixed beforehand. Its measurements are mostly of small molecules, and its desorptions mostly of weakly bound ones, near 200 K. The 55 free-energy barriers to desorption from metals were 22% off, mostly too high, which passes, but is no better than guessing one value for all (rev-vdW-DF2 was 30% off, mostly too low, and misses). Without Au and Ag r²SCAN+rVV10's error is 32%, which would miss. The 31 on bare oxides and graphite were 18% off, which passes (rev-vdW-DF2 was 29% off, and misses). The 20 prefactors of desorption were 1.5 decades off, mostly too high, which only just passes, but is no better than guessing one value for all. The 16 free-energy barriers to a first reaction on metals were 26% off, mostly too low, which misses (rev-vdW-DF2 was 26% off, mostly too low, and misses). The 14 free-energy barriers to a layer's decomposition on metals were 51% off, mostly too high, which misses, and is no better than guessing one value for all (rev-vdW-DF2 was 50% off, and misses). The worst was four times too high, in a perfect layer that left its fragments no free site, and 3 more layers gave no value. The 10 chances that a precursor reacts at a collision were 4.2 decades off, too high in 8, which misses, and is no better than guessing one value for all (rev-vdW-DF2 was 4.0 decades off, too high in 8, and misses). About half of those references are our estimates from the dose that saturates a face, whereas the calculation is for its best site. The 12 chances that H₂ or CH₄ reacts at a collision with a metal were 1.6 decades off, too high in 12, which passes (rev-vdW-DF2 was 1.0 decades off, too high in 10, and passes). The 43 full layers' densities were 27% off, which misses. On metals the outcome was right for 42 of 43 molecules that react on heating, and 18 of 27 that leave whole, which misses. Another 5 of its slowest cases hadn't ended. No rate was checked for a precursor of Mo, Ru or Hf, on a native oxide, or for any precursor on a layer. The SiO₂ slab isn't in its lowest form. The values here count from the slab as it was prepared, unless they say otherwise.", "definitions": "Energies are electronic ones, in eV, with no zero-point term. A binding energy, a top and a reaction energy count from the surface and the molecule apart, and are negative where they lie lower. A reaction's top is its highest saddle, or what stands in for one, and its products may lie higher still. Its barrier is that top above the whole molecule's bound state, as it's given. No barrier was searched between that state and the gas or a path's start, so the desorption barrier is taken as the binding's size. A reaction's values are those of the site where its path was followed, and its product may lie lower at another. A table of the fastest reaction's rates takes each method's own fastest at each temperature. But on a layer each reaction's way in from the gas was followed too, and gives the top where it's the harder step. A layer's loss counts from the intact layer, with any co-reactant apart. It's that of one of the better-held molecules, so a weaker one may go sooner, and the last ones later. A method that has no value for it is given r²SCAN+rVV10's in the fates. Those and the uptakes are a freshly dosed layer's, before any co-reactant. A star marks what is bound to the surface, and ·H a molecule or ligand that has taken up a hydrogen.", "rates": {"about": "Rates are by transition-state theory, from each named method's energies on r²SCAN+rVV10's structures, with a value for each temperature. The spread is the range of the methods' logarithms. rev-vdW-DF2 and optB88-vdW are close kin, so their agreement shows little. Gases are ideal, with their translation, rigid rotation, symmetry number and spin. Calculated vibrations are r²SCAN+rVV10's harmonic ones, of the whole molecule and of the surface's light atoms that it engages. A small imaginary one counts as real, and any under 50 cm⁻¹ is raised to that. Vibrations from the clean face are r²SCAN+rVV10's harmonic ones for the same sort of state without the inhibitor, so they leave out any entropy that crowding takes. Estimated vibrations come from a rule of ours, which turns a gas's rigid motions into soft vibrations and is fitted to calculated ones, so their prefactors are only typical ones. On 919 calculated states, most of them outside that fit, it misses the free energy's thermal part by 12% on average (about 13-fold in a rate at 280 °C), and by far more with bulky ligands, so it's shifted to match a like calculated state where there is one. Every site is taken to cover 0.2 nm², to match the calculated one, to ignore its neighbours and to trap each molecule that strikes it while it's empty. Desorption follows from that by detailed balance. “At once” marks a constant over kT/h, about 10¹³ s⁻¹, where this theory fails and no spread is given. A reaction's rate is how fast an unreacted site is converted for good, if that were its only reaction. A product can fall back until its by-product leaves, or until a further step uses it up, which is assumed to take a second. Only the time that a site spends unreacted is counted, so a rate can exceed that step's. A reaction with no barrier, whose product lies below the bound molecule, is taken straight from the gas, with no wait as that molecule, so its rate is an upper limit. A layer's group that leaves as a molecule counts as lost only once it's in the gas. An H atom that splits off an arriving molecule on a metal is assumed not to return. The rate includes the wait for a molecule, so it can't exceed the collisions, and methods that all reach that limit may still differ on the barrier. Tunnelling, other conformers and a weakly bound molecule's free gliding are left out, so the spread isn't the whole error. These are single steps on an ideal face, and not rates of growth.", "celsius": [150, 250, 350], "pressures_Pa": {"precursor": 10, "inhibitor": 100, "co-reactant": 100}}, "surfaces": {"TiN(100)": {"is": "bare TiN(100)", "work_function_eV": {"r²SCAN+rVV10": 2.79}}, "SiO₂": {"is": "amorphous SiO₂ with 4.1 OH per nm²", "note": "This is one patch of 1.5 nm² of one glass, whose sites differ from each other and from other patches'. It has strained small rings, and hollows about 5 Å deep.", "slab's_band_edges_from_the_vacuum_eV": {"r²SCAN+rVV10": {"highest_filled": -8.15, "lowest_empty": -1.93}, "HSE06-D3(BJ)": {"highest_filled": -9.09, "lowest_empty": -1.75}}}}, "precursor_on_the_clean_surfaces": {"TiN(100)": {"cell": "1.16 nm², 104 atoms before the gas, 3×3 k-points and 540 eV", "doubts": ["Some of these results are doubtful; see the notes after them."], "whole_molecule": {"held_by": "4 bonds between its O and the face's Ti and 1 bond between its Ru and the face's N", "shortest_distances_Å": {"its O to the face's Ti": 1.73, "its Ru to the face's N": 1.98}, "its_most_stretched_bond": "Ru–O, by 22%", "bader_charge_of_the_bound_molecule_e": -2.63, "binding_energy_eV": {"r²SCAN+rVV10": -8.75, "rev-vdW-DF2": -7.29, "optB88-vdW": -7.72, "spread": "1.46 eV (17%)"}, "vibrations": "calculated", "desorption": {"log10_prefactor_per_second_at_250_C": 17.5, "log10_rate_constant_per_second": {"r²SCAN+rVV10": [-85.8, -66.1, -52.7], "rev-vdW-DF2": [-68.4, -51.9, -40.8], "optB88-vdW": [-73.5, -56.1, -44.3], "spread": [17.4, 14.2, 11.9]}}}, "fastest_reaction_by_r²SCAN+rVV10_at_250_C": {"equation": "RuO₄ → RuO₂* + O* + O*, in which further bonds part too", "doubts": ["Some of these results are doubtful; see the notes after them."], "sort": "scission of its Ru–O bond", "lengths_at_its_top_Å": {"Ru–O, parting": 2.93}, "bader_charge_of_the_gas's_atoms_at_its_end_e": -3.13, "barrier_eV": {"r²SCAN+rVV10": 1.77, "rev-vdW-DF2": 1.67, "optB88-vdW": 1.65, "spread": "0.12 eV (7%)"}, "top_eV": {"r²SCAN+rVV10": -6.99, "rev-vdW-DF2": -5.62, "optB88-vdW": -6.07, "spread": "1.37 eV (20%)"}, "reaction_energy_eV": {"r²SCAN+rVV10": -7.85, "rev-vdW-DF2": -6.43, "optB88-vdW": -6.95, "spread": "1.42 eV (18%)"}, "vibrations": "calculated", "log10_prefactor_per_second_at_250_C": 12.9, "notes_on_the_results": {"doubts": ["By r²SCAN+rVV10 at 250 °C its product mostly falls back, so its rate rests on the assumed further step, and would be higher if that is quicker.", "One of its bonds parts where no saddle was located, so its saddle is that of another stage.", "Bonds other than its own changed too, and the energies include that."]}}, "log10_rate_of_the_fastest_reaction_per_site_per_second": {"r²SCAN+rVV10": [-10.1, -8.1, -6.7], "rev-vdW-DF2": [-9.6, -7.7, -6.3], "optB88-vdW": [-8.6, -6.8, -5.6], "spread": [1.3, 1.1]}, "notes_on_the_results": {"doubts": ["The bound molecule has a bond far longer than in the gas (Ru–O, by 22%), so it's only loosely called whole."]}}, "SiO₂": {"cell": "1.45 nm², 101 atoms before the gas, 1×1 k-points and 540 eV", "whole_molecule": {"held_by": "no bond or hydrogen bond, going by distances", "shortest_distances_Å": {"its Ru to the face's O": 3.24}, "bader_charge_of_the_bound_molecule_e": -0.02, "binding_energy_eV": {"r²SCAN+rVV10": -0.64, "rev-vdW-DF2": -0.49, "optB88-vdW": -0.7, "HSE06-D3(BJ)": -0.7, "ωB97M-V": -0.62, "spread": "0.21 eV (33%)"}, "vibrations": "calculated", "desorption": {"log10_prefactor_per_second_at_250_C": 15.2, "log10_rate_constant_per_second": {"r²SCAN+rVV10": [8.9, 10.1, 10.9], "rev-vdW-DF2": [10.6, 11.5, 12.1], "optB88-vdW": [8.2, 9.5, 10.4], "HSE06-D3(BJ)": [8.2, 9.6, 10.5], "ωB97M-V": [9.1, 10.3, 11.1], "spread": [2.0]}}}, "fastest_reaction_by_r²SCAN+rVV10_at_250_C": {"equation": "O–H* + RuO₄ → O–RuO₃(OH)*", "doubts": ["Some of these results are doubtful; see the notes after them."], "sort": "addition of the face's O–H to its oxo ligand", "lengths_at_its_top_Å": {"O–H, parting": 1.39, "H–O, forming": 1.07, "Ru–O, forming": 2.22}, "bader_charge_of_the_gas's_atoms_at_its_end_e": -0.1, "barrier_eV": {"r²SCAN+rVV10": 1.28, "rev-vdW-DF2": 1.2, "optB88-vdW": 1.24, "ωB97M-V": 1.59}, "top_eV": {"r²SCAN+rVV10": 0.64, "rev-vdW-DF2": 0.71, "optB88-vdW": 0.53, "HSE06-D3(BJ)": 0.81, "ωB97M-V": 0.97, "spread": "0.44 eV (69%)"}, "reaction_energy_eV": {"r²SCAN+rVV10": 0.51, "rev-vdW-DF2": 0.62, "optB88-vdW": 0.41, "HSE06-D3(BJ)": 0.64, "ωB97M-V": 0.67, "spread": "0.26 eV (51%)"}, "vibrations": "calculated", "log10_prefactor_per_second_at_250_C": 11.0, "notes_on_the_results": {"doubts": ["By r²SCAN+rVV10 at 250 °C its product mostly falls back, so its rate rests on the assumed further step, and would be higher if that is quicker."]}}, "log10_rate_of_the_fastest_reaction_per_site_per_second": {"r²SCAN+rVV10": [-19.1, -17.8, -16.9], "rev-vdW-DF2": [-20.4, -18.8, -17.7], "optB88-vdW": [-17.9, -16.8, -16.0], "HSE06-D3(BJ)": [-20.7, -19.1, -17.9], "ωB97M-V": [-21.1, -19.4, -18.2], "spread": [3.2, 2.6, 2.2]}}}, "inhibitor_on_the_clean_surfaces": {"TiN(100)": {"cell": "1.16 nm², 104 atoms before the gas, 3×3 k-points and 510 eV", "whole_molecule": {"held_by": "1 bond between its N and the face's Ti", "shortest_distances_Å": {"its N to the face's Ti": 2.3}, "bader_charge_of_the_bound_molecule_e": -0.01, "binding_energy_eV": {"r²SCAN+rVV10": -1.34, "rev-vdW-DF2": -1.19, "optB88-vdW": -1.32, "spread": "0.15 eV (11%)"}, "vibrations": "calculated", "desorption": {"log10_prefactor_per_second_at_250_C": 17.9, "log10_rate_constant_per_second": {"r²SCAN+rVV10": [3.2, 6.0, 7.9], "rev-vdW-DF2": [5.0, 7.5, 9.2], "optB88-vdW": [6.2, 8.0]}}}, "fastest_reaction_by_r²SCAN+rVV10_at_250_C": {"equation": "BuNH₂ → C₄H₁₀N* + H*, by N–H scission, with the H going to the face's N", "doubts": ["Some of these results are doubtful; see the notes after them."], "sort": "scission of its N–H bond at the face's N", "lengths_at_its_top_Å": {"N–H, parting": 1.48, "H–N, forming": 1.18}, "bader_charge_of_the_gas's_atoms_at_its_end_e": -0.21, "barrier_eV": {"r²SCAN+rVV10": 1.03, "rev-vdW-DF2": 1.06, "optB88-vdW": 1.1, "spread": "0.07 eV (7%)"}, "top_eV": {"r²SCAN+rVV10": -0.31, "rev-vdW-DF2": -0.12, "optB88-vdW": -0.23, "spread": "0.19 eV (61%)"}, "reaction_energy_eV": {"r²SCAN+rVV10": -0.37, "rev-vdW-DF2": -0.17, "optB88-vdW": -0.3, "spread": "0.20 eV (54%)"}, "vibrations": "calculated", "log10_prefactor_per_second_at_250_C": 12.7, "notes_on_the_results": {"doubts": ["By r²SCAN+rVV10 at 250 °C its H could return within a second, so its rate holds only if that H is carried off."]}}, "other_reactions": [{"equation": "BuNH₂ → C₄H₁₀N* + H*, by C–H scission, with the H going to the face's N", "r²SCAN+rVV10": {"top_eV": 0.02, "reaction_energy_eV": -0.07}, "notes_on_the_results": {"doubts": ["At 250 °C its product mostly falls back."]}}, {"equation": "BuNH₂ → C₄H₁₀N* + H*, by C–H scission, on the face's metal atoms", "r²SCAN+rVV10": {"top_eV": 0.42, "reaction_energy_eV": -0.72}}]}, "SiO₂": {"cell": "1.45 nm², 101 atoms before the gas, 1×1 k-points and 540 eV", "whole_molecule": {"held_by": "1 hydrogen bond between its N and the face's H and 1 hydrogen bond between its H and the face's O", "shortest_distances_Å": {"its N to the face's H": 1.41, "its H to the face's O": 2.0}, "bader_charge_of_the_bound_molecule_e": 0.14, "binding_energy_eV": {"r²SCAN+rVV10": -1.31, "rev-vdW-DF2": -1.29, "HSE06-D3(BJ)": -1.35, "ωB97M-V": -1.23}, "vibrations": "calculated", "desorption": {"log10_prefactor_per_second_at_250_C": 18.3, "log10_rate_constant_per_second": {"r²SCAN+rVV10": [6.2, 8.2], "rev-vdW-DF2": [3.6, 6.5, 8.3], "optB88-vdW": [1.1, 4.4, 6.6], "HSE06-D3(BJ)": [2.9, 5.8, 7.8], "ωB97M-V": [4.3, 7.0, 8.8]}}}, "fastest_reaction_by_r²SCAN+rVV10_at_250_C": {"equation": "OH* + BuNH₂ → C₄H₁₀N* + H₂O", "doubts": ["Some of these results are doubtful; see the notes after them."], "sort": "condensation of its N–H with the face's O–H group", "lengths_at_its_top_Å": {"N–H, parting": 1.24, "O–H, parting": 1.53, "Si–N, forming": 1.81, "H–O, forming": 1.24}, "barrier_eV": {"r²SCAN+rVV10": 1.67, "rev-vdW-DF2": 1.64, "optB88-vdW": 1.77, "HSE06-D3(BJ)": 1.78, "ωB97M-V": 1.69, "spread": "0.14 eV (8%)"}, "top_eV": {"r²SCAN+rVV10": 0.35, "rev-vdW-DF2": 0.36, "optB88-vdW": 0.27, "HSE06-D3(BJ)": 0.43, "ωB97M-V": 0.46, "spread": "0.19 eV (54%)"}, "reaction_energy_with_the_by_product_in_the_gas_eV": {"r²SCAN+rVV10": 0.26, "rev-vdW-DF2": 0.23, "optB88-vdW": 0.15, "HSE06-D3(BJ)": 0.19, "ωB97M-V": 0.23, "spread": "0.11 eV (42%)"}, "the_same_with_the_product_settled_to_a_lower_form_which_the_rates_do_not_use_eV": {"r²SCAN+rVV10": 0.15, "rev-vdW-DF2": 0.1, "optB88-vdW": -0.06, "HSE06-D3(BJ)": 0.05, "ωB97M-V": 0.1, "spread": "0.21 eV (140%)"}, "desorption_barrier_of_the_by_product_eV": {"r²SCAN+rVV10": 0.5, "rev-vdW-DF2": 0.47, "optB88-vdW": 0.53, "HSE06-D3(BJ)": 0.46, "ωB97M-V": 0.46, "spread": "0.07 eV (14%)"}, "vibrations": "calculated", "log10_prefactor_per_second_at_250_C": 12.5, "notes_on_the_results": {"doubts": ["Another proposed path, which might be lower, came to nothing in DFT."]}}, "other_reactions": [{"equation": "BuNH₂ → C₄H₁₀N* + H*, by N–H scission, opening one of the face's Si–O bonds", "r²SCAN+rVV10": {"top_eV": 0.25, "reaction_energy_eV": -0.61}, "notes_on_the_results": {"doubts": ["At 250 °C its product mostly falls back."]}}]}}, "inhibitor_layers": {"TiN(100)": {"form": "a layer of C₄H₁₀N from BuNH₂, held by N–Ti bonds (BuNH₂ → C₄H₁₀N* + ½ H₂)", "doubts": ["Some of these results are doubtful; see the notes after them."], "molecules_in_the_cell": 10, "molecules_per_nm2": 5.6, "height_Å": 7.4, "bonds_to_the_face": {"N–Ti": {"for_each_molecule": 1.0, "mean_Å": 1.93}}, "share_of_the_face_hidden_from_above": 1.0, "widest_opening_from_above_Å": 0.0, "widest_opening_with_one_missing_Å": 2.0, "energy_of_adding_the_first_eV": {"r²SCAN+rVV10": -0.93, "rev-vdW-DF2": -0.72, "optB88-vdW": -0.91, "spread": "0.21 eV (23%)"}, "loss_by_heat": {"equation": "C₄H₁₀N* → C₄H₉N + H*", "top_eV": {"r²SCAN+rVV10": 1.2, "rev-vdW-DF2": 1.07, "optB88-vdW": 1.11, "spread": "0.13 eV (11%)"}, "note": "In r²SCAN+rVV10 its top is crossed far faster than this, and the rate is set by the escape of what leaves.", "reaction_energy_with_the_by_product_adsorbed_eV": {"r²SCAN+rVV10": 1.16, "rev-vdW-DF2": 1.04, "optB88-vdW": 1.07, "spread": "0.12 eV (10%)"}, "reaction_energy_with_the_by_product_in_the_gas_eV": {"r²SCAN+rVV10": 2.5, "rev-vdW-DF2": 2.2, "optB88-vdW": 2.46, "spread": "0.30 eV (12%)"}, "vibrations": "calculated", "log10_rate_per_molecule_per_second": {"r²SCAN+rVV10": [-8.7, 0.1], "rev-vdW-DF2": [-5.1, -0.6, 2.5], "optB88-vdW": [-8.2, -3.1, 0.4]}}, "loss_by_H₂": {"equation": "C₄H₁₀N* + H₂ → BuNH₂ + H* (one of its paths)", "top_eV": {"r²SCAN+rVV10": 0.58, "rev-vdW-DF2": 0.6, "optB88-vdW": 0.67, "spread": "0.09 eV (16%)"}, "reaction_energy_with_the_by_product_in_the_gas_eV": {"r²SCAN+rVV10": 1.28, "rev-vdW-DF2": 1.15, "optB88-vdW": 1.44, "spread": "0.29 eV (23%)"}, "vibrations": "calculated"}, "notes_on_the_results": {"doubts": ["The program warned of the cell with 11 molecules (density in vacuum)."]}}, "SiO₂": {"form": "a layer of C₄H₁₀N from BuNH₂, held by N–Si bonds, in place of some of the face's OH (BuNH₂ + OH* → C₄H₁₀N* + H₂O)", "molecules_in_the_cell": 5, "height_Å": 3.7, "bonds_to_the_face": {"N–Si": {"for_each_molecule": 1.0}}, "hydrogen_bonds": {"the face's O–H to its N": {"for_each_molecule": 0.2, "mean_Å": 1.83}, "its N–H to the face's O": {"for_each_molecule": 0.2, "mean_Å": 1.93}}, "share_of_the_face_hidden_from_above": 0.85, "widest_opening_from_above_Å": 2.6, "widest_opening_with_one_missing_Å": 2.5, "face's_protons_left_in_the_cell": {"O–H": 1}, "energy_of_adding_the_first_eV": {"r²SCAN+rVV10": 0.05, "rev-vdW-DF2": -0.01, "optB88-vdW": -0.16, "HSE06-D3(BJ)": -0.09, "ωB97M-V": -0.04, "spread": "0.21 eV"}, "notes_on_the_results": {"doubts": ["By r²SCAN+rVV10 this form wouldn't be taken up in 100 s at 100 Pa and then stay for a second, between 100 and 300 °C, so the layer may not form.", "At 200 °C, with the inhibitor at 100 Pa and what it gives off at 0.1 Pa, this layer's free energy is about 0.4 eV a cell above that of a layer of 1 molecule, by r²SCAN+rVV10 and a lone molecule's thermal terms. So it would fill only with more of the inhibitor, or less of that gas."]}}}, "precursor_on_a_full_layer": {"TiN(100)": {"note": "These take the layer as given, though r²SCAN+rVV10 doesn't show it to stay at 350 °C.", "cell": "1.78 nm², with 310 atoms in the slab and its layer, 2×2 k-points and a cutoff of 540 eV", "not_searched": ["No further reaction was searched, since in the learned potential the precursor reacts freely with the face itself."], "whole_molecule": {"held_by": "bonding of its O to the face's Ti and hydrogen bonding of its O to an inhibitor's H", "shortest_distances_Å": {"its O to an inhibitor's H": 1.97, "its O to the face's Ti": 1.82}, "height_of_its_Ru_above_the_undisturbed_layer's_highest_heavy_atom_Å": -2.8, "bader_charge_of_the_bound_molecule_e": -1.41, "binding_energy_eV": {"r²SCAN+rVV10": -2.78, "rev-vdW-DF2": -1.86, "optB88-vdW": -2.16, "spread": "0.92 eV (33%)"}, "vibrations": "estimated", "desorption": {"log10_prefactor_per_second_at_250_C": 17.8, "log10_rate_constant_per_second": {"r²SCAN+rVV10": [-15.1, -8.8, -4.5], "rev-vdW-DF2": [-4.0, 0.2, 3.0], "optB88-vdW": [-7.6, 0.5]}}}, "fastest_reaction_by_r²SCAN+rVV10_at_250_C": {"equation": "RuO₄ → RuO₃* + O*", "doubts": ["Some of these results are doubtful; see the notes after them."], "sort": "scission of its Ru–O bond", "lengths_at_its_top_Å": {"Ru–O, parting": 2.15}, "barrier_eV": "Its top lies below the bound state that is given.", "top_eV": {"r²SCAN+rVV10": -5.75, "rev-vdW-DF2": -4.45, "optB88-vdW": -4.72, "spread": "1.30 eV (23%)"}, "reaction_energy_eV": {"r²SCAN+rVV10": -5.82, "rev-vdW-DF2": -4.52, "optB88-vdW": -4.81, "spread": "1.30 eV (22%)"}, "vibrations": "from the clean face and estimated", "notes_on_the_results": {"doubts": ["Its saddle wasn't followed down to the reactants and the products.", "The search moved inhibitors by up to 1.9 Å across the face, and the energies include that. No barrier to those moves was calculated, so the layer may block more than this shows.", "Other bonds changed too, or an inhibitor was pushed up, and the energies include that."]}}, "log10_rate_of_the_fastest_reaction_per_site_per_second": {"r²SCAN+rVV10": [4.3, 4.3, 4.2], "rev-vdW-DF2": [4.3, 4.3, 4.2], "optB88-vdW": [4.3, 4.3, 4.2], "spread": [0.0, 0.0, 0.0]}, "other_reactions": [{"equation": "RuO₄ → its products* (Ru–O parted)", "doubts": ["Some of these results are doubtful; see the notes after them."], "r²SCAN+rVV10": {"reaction_energy_eV": -5.77}, "notes_on_the_results": {"doubts": ["No barrier was found.", "That nothing hinders its way from the gas is the learned potential's finding alone.", "The search moved inhibitors by up to 1.8 Å across the face, and the energies include that. No barrier to those moves was calculated, so the layer may block more than this shows."]}}]}, "SiO₂": "It wasn't calculated, since this layer isn't shown to stay at any of these temperatures, by any of the methods."}, "precursor_on_a_layer_with_one_molecule_missing": {"TiN(100)": {"note": "These take the layer as given, though r²SCAN+rVV10 doesn't show it to stay at 350 °C.", "cell": "1.78 nm², with 295 atoms in the slab and its layer, 2×2 k-points and a cutoff of 540 eV", "not_searched": ["No further reaction was searched, since in the learned potential the precursor reacts freely with the face itself.", "The products of scission of its Ru–O bond didn't keep their bonds as DFT relaxed them."], "whole_molecule": {"held_by": "bonding of its O to the face's Ti and hydrogen bonding of its O to an inhibitor's H", "shortest_distances_Å": {"its O to an inhibitor's H": 1.95, "its O to the face's Ti": 1.81}, "height_of_its_Ru_above_the_undisturbed_layer's_highest_heavy_atom_Å": -2.8, "bader_charge_of_the_bound_molecule_e": -1.39, "binding_energy_eV": {"r²SCAN+rVV10": -3.57, "rev-vdW-DF2": -2.63, "optB88-vdW": -3.01, "spread": "0.94 eV (26%)"}, "vibrations": "estimated", "desorption": {"log10_prefactor_per_second_at_250_C": 17.8, "log10_rate_constant_per_second": {"r²SCAN+rVV10": [-24.5, -16.4, -10.9], "rev-vdW-DF2": [-13.3, -7.3, -3.3], "optB88-vdW": [-17.8, -10.9, -6.3], "spread": [11.2, 9.1, 7.6]}}}, "fastest_reaction_by_r²SCAN+rVV10_at_250_C": {"equation": "RuO₄ → its products* (Ru–O parted)", "doubts": ["Some of these results are doubtful; see the notes after them."], "sort": "the reaction of a pose as DFT relaxed it", "reaction_energy_eV": {"r²SCAN+rVV10": -7.96, "rev-vdW-DF2": -6.55, "optB88-vdW": -6.97, "spread": "1.41 eV (18%)"}, "vibrations": "estimated", "notes_on_the_results": {"doubts": ["No barrier was found on the path to its product, so its rate is an upper limit.", "That nothing hinders its way from the gas is the learned potential's finding alone."]}}, "log10_rate_of_the_fastest_reaction_per_site_per_second": {"r²SCAN+rVV10": [4.3, 4.3, 4.2], "rev-vdW-DF2": [4.3, 4.3, 4.2], "optB88-vdW": [4.3, 4.3, 4.2], "spread": [0.0, 0.0, 0.0]}}, "SiO₂": "It wasn't calculated, since this layer isn't shown to stay at any of these temperatures, by any of the methods."}, "run_times": {"about": "Measured hours of all the calculations that this pair draws on, most of which other records share. A card is a GPU.", "programs": ["dft", "dft", "PET-MAD-S 1.6.0", "dft-python", "simple-dftd3 1.7"], "r²SCAN+rVV10": {"core_hours": 2337.81}, "rev-vdW-DF2": {"core_hours": 233.57}, "optB88-vdW": {"core_hours": 203.73}, "HSE06-D3(BJ)": {"core_hours": 1.37, "card_hours": 0.12}, "ωB97M-V": {"core_hours": 20.88, "card_hours": 0.17}, "searches, and other runs": {"core_hours": 881.16, "card_hours": 0.31}}}